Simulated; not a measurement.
{"formula": "Sr5GaSi2", "space_group": "I4/mcm", "property": "relaxed structure and formation energy", "method": {"name": "r²SCAN", "program": "dft", "known_error": "On alloys and other crystals with few anions or none in our tests, it missed measured formation enthalpies by 0.05 eV per atom and volumes by 1.5% on average. Its competing phases and elements may have used any of our builds. Put on one zero, their energies agreed within 0.13 meV per atom in nine of ten, but about one magnetic run in fifty ended in another state."}, "notes": ["A learned potential took the relaxation's first steps, and DFT finished it. No distortion of lower symmetry was looked for, except any that an order of spins or orbitals brings, so the crystal may be unstable against one.", "The hull is built from a list of measured and predicted phases of these elements, in the same method. Most of those were relaxed by a learned potential and then loosely by DFT, which in a few left the potential's cell as it was.", "The states at the Fermi level are averaged over about 0.1 eV.", "A label such as Sr1 counts that element's sites, in the structure's order.", "The formation energy is relative to fcc Sr (ferromagnetic in r²SCAN, unlike the real metal; the moments lower that metal by about 8 meV per Sr atom), α-Ga and diamond Si.", "Our list of phases has no other structure of this formula, so none was compared."], "caution": "Some of these results are doubtful; see the notes after them.", "structure": {"cell": {"a": 8.155, "c": 16.178}, "sites": [["Sr", "4c", 0, 0, 0], ["Sr", "16l", 0.1781, 0.6781, 0.1377], ["Ga", "4a", 0, 0, 0.25], ["Si", "8h", 0.3936, 0.8936, 0]], "relaxed_in": "r²SCAN", "before_relaxation": {"source": "a calculated one from the Alexandria database", "space_group": "I4/mcm", "cell": {"a": 8.17, "c": 16.17}, "sites": [["Sr", "4c", 0, 0, 0], ["Sr", "16l", 0.1781, 0.6781, 0.1391], ["Ga", "4a", 0, 0, 0.25], ["Si", "8h", 0.3939, 0.8939, 0]]}}, "values": {"formation_energy_eV_per_atom": -0.447, "energy_above_hull_meV_per_atom": 25, "cohesive_energy_eV_per_atom": 3.09, "band_gap_eV": 0.0, "states_at_fermi_level_per_eV_per_atom": 0.43, "unenhanced_sommerfeld_coefficient_mJ_per_K2_per_mol_of_atoms": 1.02, "density_g_per_cm3": 3.48, "volume_Å3_per_atom": 33.62, "magnetic_order": "antiferromagnetic", "kind_of_order_is_decided_in_this_method": false, "net_moment_μB_per_formula_unit": 0.0, "dimensions_of_bonding": 3, "is_polar": false, "nearest_neighbours_Å": {"Si–Si": 2.45, "Sr–Si": 3.27, "Sr–Ga": 3.51}, "neighbours": {"Sr1": "4 Si at 3.33 Å, 8 Sr at 3.74 Å and 2 Ga at 4.04 Å", "Sr2": "3 Si (2 at 3.27 and 1 at 3.34 Å), 2 Ga at 3.51 Å and 8 Sr at 3.74 to 4.24 Å", "Ga": "10 Sr (8 at 3.51 and 2 at 4.04 Å)", "Si": "1 Si at 2.45 Å and 8 Sr (4 at 3.27, 2 at 3.33 and 2 at 3.34 Å)"}, "lowest_mixture_of_other_formulas": [{"formula": "Sr2Si", "space_group": "Pnma", "share_of_atoms": 0.75, "formation_energy_eV_per_atom": -0.463, "structure_is_from": "the Materials Project"}, {"formula": "Sr8Ga7", "space_group": "P2_13", "share_of_atoms": 0.208, "formation_energy_eV_per_atom": -0.481, "structure_is_from": "the Materials Project"}, {"formula": "SrGa2", "space_group": "P6/mmm", "share_of_atoms": 0.042, "formation_energy_eV_per_atom": -0.602, "structure_is_from": "the Materials Project"}], "energy_above_that_mixture_meV_per_atom": 25}, "notes_on_the_results": {"notes": ["The relaxed crystal is itself among the listed phases, one from Alexandria.", "The magnetic order is undecided, since the lowest states are too close to rank with confidence. DFT often gives a metal weak moments that the real one lacks, so this one's may not be real."]}, "run_times": {"relaxation_and_ground_state": ["The learned potential PET-MAD, first guess at the structure, which DFT may not use (16 atoms): 12 s on 4 vCPUs (AMD EPYC).", "r²SCAN single point, 2 runs (16 atoms): 15 s (5×5×5 k-mesh, light settings) and 21 s (16 k-points, spin-polarised) on 4 vCPUs (AMD EPYC).", "r²SCAN single point, 10 runs (spin-polarised): from 8 s (16 atoms, 5×5×5 k-mesh, light settings) to 61 s (64 atoms, 32 k-points, light settings) on 16 vCPUs (AMD EPYC), summing to 4.5 min.", "r²SCAN relaxation (16 atoms, 75 k-points, spin-polarised, 4 steps): 18 s on 16 vCPUs (AMD EPYC).", "r²SCAN single point (16 atoms, 5×5×5 k-mesh, spin-polarised, light settings): 57 s on 16 vCPUs (AMD EPYC).", "r²SCAN single point with band energies (32 atoms, 100 k-points, bands at 43 k-points, spin-polarised): 69 s on 16 vCPUs (AMD EPYC).", "Together these used 1.9 vCPU-hours."]}}